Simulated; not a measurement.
{"reaction": "[Si(OH)₄] + HF ⇌ [SiF(OH)₃] + H₂O", "what": "Exchange of hydroxide, oxide or water for HF, to give Si(IV) with 1 × fluoride, at a net charge of 0", "ligand": {"name": "fluoride", "as_a_neutral_molecule": "HF", "SMILES_without_its_movable_protons,_and_with_its_donors_numbered": "[F-:1]"}, "about": "An equilibrium in water at 25 °C and infinite dilution, of the sort that decides what wet etches, cleans and polishes dissolve and keep in solution. A complex here has one central atom, and is given in its lowest form found, with whatever number of bound waters that has. Ions and ligands are crossed to fill series, so many of these species would really precipitate, polymerise or react further, or form too slowly to be seen, and none of that is considered.", "series": ["Exchange of hydroxide, oxide or water for HF, to give M(IV) with 1 × fluoride, at a net charge of 0", "Exchange of hydroxide, oxide or water for L, with a charge of 0, to give Si(IV) with 1 × L, at a net charge of 0", "Exchange of hydroxide, oxide or water for HF, to give Si(IV) with n × fluoride, at a net charge of 0", "Exchange of hydroxide, oxide or water for HF, to give Si(IV) with 1 × fluoride, at a net charge of q"], "method": {"solvent": "There are two models of the water, both inside a continuum. The fuller one gives each solute 12 explicit outer waters, beyond any that are bound to its centre. The other has no outer waters. The continuum has no hydrogen bonds, and hydrates small or highly charged ions too weakly, so without outer waters a reaction that neutralises charge is often too favourable by many powers of ten.", "structures": "The learned potential OrbMol-v2, with a cheap continuum and corrections from DFT, searched the number of bound waters, the donors, the protons' places, the shape and the conformation. The lowest forms were then relaxed in B3LYP-D4 by PySCF, in C-PCM water with SMD's radii, with def2-SVP on H to F, def2-TZVP on heavier atoms (less the main groups' f functions), and diffuse functions on N, chalcogens and halogens. They were ranked by their free energy in ωB97M-V, the main method, less 8 kJ/mol for each bound water, which is our estimate of its gain from outer waters. The lowest was given outer waters, as were any close second and any likely form with one or two more bound waters, which may last only among outer ones. The lowest of those was then taken, by that method and the potential's vibrations, or by DFT's own where those were in doubt. It's used in every method. The model with no outer waters uses the form from which that cluster was begun, which needn't be its own lowest. Except under its clusters, a species is described below as it is with no outer waters.", "outer_waters": "The learned potential searched about 250 arrangements of the outer waters on that form, and B3LYP-D4 relaxed the whole of the likeliest cluster in which the solute keeps its protons and ligands. Its vibrations are from one-sided differences of DFT's forces, less the potential's estimate of their anharmonic error. A solute X has the chemical potential of X(H₂O)₁₂, less that of (H₂O)₁₂ at a twelfth of the liquid's concentration. One minimum so stands for the liquid's many arrangements. Bound waters may come off as it relaxes, which leaves more than 12 outer ones, and those further ones are subtracted at water's own chemical potential. The solute's conformation isn't searched again among the waters, so it may keep an inner hydrogen bond that they would really open. A free ligand, or an ion with only water's ligands, usually has the mean of two or three independent searches. Any CCSD(T) value with outer waters is ωB97M-V's, plus what CCSD(T) changes in the reaction without them, in which each proton is for this counted as H₃O⁺ less H₂O. There is none if a species has another form among the waters.", "free_energies": "All methods share the terms for nuclear motion: a rigid rotor with B3LYP-D4's unscaled harmonic vibrations, from differences of its forces, with Grimme's free-rotor entropy for modes under about 100 cm⁻¹. Small imaginary wavenumbers, which waters' nearly free turns often give, count as real. The terms include the spin's multiplicity and the symmetry number, which for a complex and its clusters is that of its donors on the nearest ideal polyhedron, halved if it's chiral and its ligand isn't. A linear complex has the whole molecule's, if that is larger. Other forms, conformers and orbital degeneracy aren't counted. Solutes are at 1 mol/L, and water is the pure liquid.", "energies": "Final energies are single points by PySCF, in the def2-TZVPD basis with density fitting, in SMD's continuum of water at 25 °C, with SMD18's radii for Br and I and at least 2 Å for each metal. Elements past Kr have def2's scalar-relativistic core potentials, and there is no other relativity, no spin–orbit coupling and no counterpoise correction. The second continuum is C-PCM, with 1.2 times the van der Waals radii (1.32 Å for H, and at least 2.4 Å for metals) and no surface tensions. The values in a vacuum are on the same structures. There most ions with two or more negative charges don't bind their last electrons, which only the basis holds in. CCSD(T) is a composite estimate of its basis limit in a vacuum, with ωB97M-V's solvation energy added: Hartree–Fock in quadruple zeta, MP2's correlation extrapolated from triple and quadruple zeta (both by PySCF), and Psi4's DLPNO-CCSD(T) less its local MP2 in triple zeta, with its normal cut-offs, but for a tight one on pairs and looser ones on triples. The bases are jun-cc-pV(n+d)Z for H, B to F and Al to Cl, cc-pwCVnZ for the d block, and aug-cc-pwCVnZ less its highest diffuse shell for the heavier p block, with core potentials from Cu on. The d block's outer cores and the heavier p block's d shells are correlated, and other cores are frozen. On 14 small reactions of ours, the local approximation was 0.014 eV (0.6% of their mean size) from canonical CCSD(T) on average, and at most 0.04 eV (3%), and bound every complex a little too weakly.", "water": "With outer waters, a water molecule's chemical potential is the step from (H₂O)₁₂ to (H₂O)₁₃, by the means of about 16 searches of each. Without them, it's that of one molecule in the continuum, at 55.34 mol/L.", "properties": "Charges, spins and Wiberg's bond orders are of ωB97M-V's orbitals in SMD, in intrinsic atomic orbitals that are built on the free atoms' Hartree–Fock orbitals. The frontier levels are that calculation's too, where the lowest empty one is often a diffuse state, and the dipole is about the centre of mass.", "tests": "Of 464 species that were searched again with twice the starts, 13 came out over 14 kJ/mol lower with outer waters, which is 2.5 powers of ten in a constant, and 13 as much higher. The largest fall was 25 kJ/mol. Of 925 searches of outer waters on ions that had several, 1 ended over 25 kJ/mol above their middle one, or the lower of two. Such a stray is left out, but wouldn't be noticed in a complex with a ligand, which nearly always has only one. In 189 reactions with no outer waters, ωB97M-V/def2-QZVPPD was 2.9 kJ/mol from the main method on average (4.2% of their free energies' mean size). In 189 reactions with no outer waters, ωB97M-V by Psi4 was 0.9 kJ/mol from the main method on average (1.3% of their free energies' mean size).", "runs": "The runs below include those on rival forms, whose warnings needn't apply to the forms that are used."}, "results": [{"model": "with 12 outer waters", "equation": "[Si(OH)₄] + HF ⇌ [SiF(OH)₃] + H₂O", "known_error": "We found too few measured constants of this sort to check it. As a rough guide, this is the check of our binding constants. Against 553 binding constants that were measured, or follow from measured constants, ωB97M-V's values with 12 outer waters were 2.5 powers of ten off on average (50% of their mean size), with a mean error of +1.8.", "scatter": "Independent searches of one solute's outer waters scatter by about 6 kJ/mol, which here is a standard deviation of about 1.3 in the value.", "log₁₀ K of exchange": {"ωB97M-V": 2.5, "PBE0-D3(BJ)": 1.9, "r²SCAN-D4": 1.5, "CCSD(T)": 2.7}, "agreement": "The 4 methods agree in sign, and span 1.2, or 48% of ωB97M-V's value. They share the structures and the model of the water, whose errors aren't in that spread."}, {"model": "with no outer waters", "equation": "[Si(OH)₄] + HF ⇌ [SiF(OH)₃] + H₂O", "known_error": "We found too few measured constants of this sort to check it. As a rough guide, this is the check of our binding constants. Against 553 binding constants that were measured, or follow from measured constants, ωB97M-V's values with no outer waters were 9.3 powers of ten off on average (185% of their mean size), with a mean error of +9.3.", "log₁₀ K of exchange": {"ωB97M-V": 6.5, "PBE0-D3(BJ)": 6.3, "r²SCAN-D4": 6.8, "LC-ωPBE-D3(BJ)": 6.3, "CCSD(T)": 6.7}, "agreement": "The 5 methods agree in sign, and span 0.5, or 8% of ωB97M-V's value. They share the structures and the model of the water, whose errors aren't in that spread.", "in_another_continuum": {"ωB97M-V in C-PCM": 6.2}}], "free_energy's_parts_kJ_per_mol": {"ωB97M-V energy in a vacuum": -46.6, "ωB97M-V SMD solvation": 5.7, "B3LYP-D4 nuclear motion, with spin and symmetry": 3.7, "total with no outer waters": -37.2, "ωB97M-V change to the model with outer waters": 22.8, "total with 12 outer waters": -14.4}, "species": [{"species": "[Si(OH)₄]", "spin": "singlet", "coordination_number": 4, "shape": "tetrahedral", "bonds_to_the_centre": [{"donor": "OH", "B3LYP-D4_lengths_Å": [1.635, 1.635, 1.635, 1.635], "ωB97M-V_bond_orders": [0.75, 0.75, 0.75, 0.75]}], "ωB97M-V_charges_e": {"Si": 1.97, "OH, on average": -0.49}, "most_positive_proton": {"on": "O", "ωB97M-V_charge_e": 0.426, "B3LYP-D4_bond_length_Å": 0.969}, "ωB97M-V_levels_eV": {"highest filled": -11.396, "lowest empty": 0.559}, "ωB97M-V_dipole_D": 0.03, "ωB97M-V_SMD_solvation_energy_kJ_per_mol": -68.9, "CCSD_T1_diagnostic": 0.011, "B3LYP-D4_zero_point_energy_kJ_per_mol": 148.4, "B3LYP-D4_symmetric_stretch_of_the_bonds_to_the_centre_cm⁻¹": 768, "symmetry_number": 12, "searched": {"relaxations by the learned potential": 264, "constitutions ranked by DFT": 4, "forms that DFT began to relax": 3}, "its_clusters_with_outer_waters": [{"hydrogen_bonds_given_to_the_outer_waters": 4, "hydrogen_bonds_taken_from_them": 5, "ωB97M-V_charge_on_them_e": 0.13, "B3LYP-D4_bonds_to_the_centre_Å": {"OH": [1.63, 1.635, 1.639, 1.642]}, "ωB97M-V_chemical_potential_less_that_with_no_outer_waters_kJ_per_mol": 4.4}, {"hydrogen_bonds_given_to_the_outer_waters": 4, "hydrogen_bonds_taken_from_them": 4, "ωB97M-V_charge_on_them_e": 0.17, "B3LYP-D4_bonds_to_the_centre_Å": {"OH": [1.634, 1.635, 1.635, 1.64]}, "ωB97M-V_chemical_potential_less_that_with_no_outer_waters_kJ_per_mol": -0.4}, {"hydrogen_bonds_given_to_the_outer_waters": 4, "hydrogen_bonds_taken_from_them": 4, "ωB97M-V_charge_on_them_e": 0.17, "B3LYP-D4_bonds_to_the_centre_Å": {"OH": [1.622, 1.634, 1.637, 1.65]}, "ωB97M-V_chemical_potential_less_that_with_no_outer_waters_kJ_per_mol": -0.3}]}, {"species": "HF", "spin": "singlet", "most_positive_proton": {"on": "F", "ωB97M-V_charge_e": 0.511, "B3LYP-D4_bond_length_Å": 0.936}, "ωB97M-V_most_negative_donor's_charge_e": -0.51, "ωB97M-V_levels_eV": {"highest filled": -14.327, "lowest empty": 2.126}, "ωB97M-V_dipole_D": 2.17, "ωB97M-V_SMD_solvation_energy_kJ_per_mol": -17.9, "CCSD_T1_diagnostic": 0.01, "B3LYP-D4_zero_point_energy_kJ_per_mol": 23.4, "symmetry_number": 1, "searched": {"relaxations by the learned potential": 88, "constitutions ranked by DFT": 1, "forms that DFT began to relax": 1}, "its_clusters_with_outer_waters": [{"hydrogen_bonds_given_to_the_outer_waters": 1, "hydrogen_bonds_taken_from_them": 2, "ωB97M-V_charge_on_them_e": 0.17, "ωB97M-V_chemical_potential_less_that_with_no_outer_waters_kJ_per_mol": -12.1}, {"hydrogen_bonds_given_to_the_outer_waters": 1, "hydrogen_bonds_taken_from_them": 1, "ωB97M-V_charge_on_them_e": 0.16, "ωB97M-V_chemical_potential_less_that_with_no_outer_waters_kJ_per_mol": -9.1}, {"hydrogen_bonds_given_to_the_outer_waters": 1, "hydrogen_bonds_taken_from_them": 2, "ωB97M-V_charge_on_them_e": 0.17, "ωB97M-V_chemical_potential_less_that_with_no_outer_waters_kJ_per_mol": -8.6}]}, {"species": "[SiF(OH)₃]", "spin": "singlet", "coordination_number": 4, "shape": "tetrahedral", "bonds_to_the_centre": [{"donor": "F", "B3LYP-D4_lengths_Å": [1.612], "ωB97M-V_bond_orders": [0.62]}, {"donor": "OH", "B3LYP-D4_lengths_Å": [1.62, 1.62, 1.62], "ωB97M-V_bond_orders": [0.77, 0.77, 0.77]}], "ωB97M-V_charges_e": {"Si": 2.03, "F": -0.59, "OH, on average": -0.48}, "most_positive_proton": {"on": "O", "ωB97M-V_charge_e": 0.435, "B3LYP-D4_bond_length_Å": 0.97}, "ωB97M-V_levels_eV": {"highest filled": -12.32, "lowest empty": 0.574}, "ωB97M-V_dipole_D": 0.83, "ωB97M-V_SMD_solvation_energy_kJ_per_mol": -50.3, "CCSD_T1_diagnostic": 0.011, "B3LYP-D4_zero_point_energy_kJ_per_mol": 117.2, "symmetry_number": 3, "searched": {"relaxations by the learned potential": 264, "constitutions ranked by DFT": 4, "forms that DFT began to relax": 6}, "B3LYP-D4_harmonic_wavenumbers_cm⁻¹": "168 184 252 292 297 353 356 364 753 772 776 796 880 977 978 3795 3796 3800", "B3LYP-D4_atoms_Å": "Si 0.000 0.000 0.000; F -0.794 1.176 0.766; O 1.589 0.190 0.250; O -0.326 0.091 -1.584; O -0.487 -1.430 0.585; H 1.951 0.199 1.150; H -0.150 0.908 -2.078; H -1.423 -1.683 0.557", "forms_compared_with_outer_waters": {"about": "Each is from its own search, and as DFT left it. Their free energies are by ωB97M-V and the learned potential's vibrations, and are unsure by about 10 kJ/mol. ", "forms": [{"form": "[SiF(OH)₃]", "spin": "singlet", "shape": "tetrahedral", "donors": {"F": 1, "OH": 3}, "free_energy_kJ_per_mol": 0}, {"form": "[SiF(OH)₃(H₂O)]", "spin": "singlet", "shape": "trigonal bipyramidal", "donors": {"F": 1, "OH": 3, "H₂O": 1}, "free_energy_kJ_per_mol": 19}]}, "its_clusters_with_outer_waters": [{"hydrogen_bonds_given_to_the_outer_waters": 3, "hydrogen_bonds_taken_from_them": 3, "ωB97M-V_charge_on_them_e": 0.18, "B3LYP-D4_bonds_to_the_centre_Å": {"F": [1.612], "OH": [1.62, 1.623, 1.623]}, "ωB97M-V_chemical_potential_less_that_with_no_outer_waters_kJ_per_mol": 5.0}], "the_first_cluster's_B3LYP-D4_atoms_Å": "Si 0.000 0.000 0.000; F -1.202 1.039 0.270; O 1.167 0.388 1.055; O 0.400 0.254 -1.552; O -0.526 -1.507 0.294; H 1.775 -0.343 1.388; H 1.300 -0.082 -1.861; H -0.908 -2.072 -0.448; O 0.448 -2.976 2.452; H 0.437 -3.921 2.236; H 0.021 -2.532 1.684; O -0.843 -1.208 -3.640; H -0.543 -0.565 -2.964; H -0.004 -1.458 -4.095; O -1.444 -2.986 -1.678; H -2.406 -3.106 -1.645; H -1.277 -2.415 -2.476; O 3.393 2.082 0.683; H 2.527 1.623 0.733; H 3.953 1.563 1.301; O 3.825 -2.349 -0.499; H 4.086 -3.261 -0.698; H 4.668 -1.832 -0.405; O 4.511 1.299 -1.650; H 4.084 1.695 -0.841; H 4.849 2.039 -2.176; O 2.723 -1.561 1.884; H 3.080 -1.962 1.054; H 2.024 -2.181 2.204; O 2.726 -0.644 -2.362; H 3.052 -1.347 -1.750; H 3.374 0.093 -2.250; O 5.890 -0.608 -0.166; H 5.543 0.094 -0.765; H 5.632 -0.305 0.736; O 4.805 0.212 2.254; H 5.240 0.291 3.116; H 4.086 -0.451 2.366; O 8.590 -1.132 -0.416; H 7.635 -0.900 -0.323; H 9.062 -0.305 -0.236; O 1.691 -1.682 -4.702; H 1.959 -2.611 -4.761; H 2.160 -1.330 -3.908"}], "run_times": ["a search by a learned potential (OrbMol-v2, with a cheap continuum), with single points by B3LYP-D4 in C-PCM water in PySCF, 4 runs (2 to 15 atoms): 18 to 68 s each on 8 vCPUs (AMD EPYC, Intel Xeon).", "relaxation of the likeliest forms by B3LYP-D4 in C-PCM water, in PySCF, 5 runs (2 to 11 atoms): 16 to 80 s each on 4 vCPUs (AMD EPYC).", "a search by a learned potential (OrbMol-v2, with a cheap continuum), with single points and forces by B3LYP-D4 in C-PCM water in PySCF, 2 runs (14 to 15 atoms): 69 to 92 s each on 8 vCPUs (AMD EPYC).", "vibrations by B3LYP-D4 in C-PCM water, in PySCF, 4 runs (2 to 9 atoms): 5 to 109 s each on 4 vCPUs (AMD EPYC).", "def2-TZVPD single points in PySCF, in four functionals in SMD water, and in ωB97M-V also in C-PCM and a vacuum, 9 runs (2 to 9 atoms): 9 to 125 s each on 4 vCPUs (AMD EPYC).", "a search for forms with more bound waters by a learned potential (OrbMol-v2, with a cheap continuum), with single points by B3LYP-D4 in C-PCM water in PySCF, 2 runs (14 to 15 atoms): 32 to 43 s each on 8 vCPUs (AMD EPYC).", "a search of outer waters by a learned potential (OrbMol-v2, with a cheap continuum), 8 runs (38 to 47 atoms): 374 to 1,074 s each on 32 vCPUs (AMD EPYC, Intel Xeon).", "relaxation with outer waters by B3LYP-D4 in C-PCM water, in PySCF, 8 runs (38 to 47 atoms): 313 to 876 s each on 16 vCPUs (AMD EPYC, Intel Xeon).", "vibrations with outer waters by B3LYP-D4 in C-PCM water, in PySCF, 7 runs (38 to 45 atoms): 856 to 1,840 s each on 32 vCPUs (AMD EPYC, Intel Xeon).", "def2-TZVPD single points in PySCF, in three functionals in SMD water, 5 runs (44 to 47 atoms): 548 to 711 s each on 16 vCPUs (AMD EPYC, Intel Xeon).", "def2-TZVPD single points in PySCF, in three functionals in SMD water, 3 runs (38 atoms): 551 to 857 s each on 8 vCPUs (AMD EPYC, Intel Xeon)."]}